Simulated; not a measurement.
{"subject": "Diffusion of one Ga adatom on Ag(111)", "series": ["Adatoms on Ag(111), in which the adatom changes", "Ga adatoms on metals' close-packed faces, in which the substrate's metal changes"], "substrate": "The cell has Ag₆₄ and one adatom, in 11.53 × 11.53 Å at 60°, and is 22.6 Å high. It was cut from the fcc crystal (a = 4.077 Å in r²SCAN+rVV10), with close-packed rows along x, and its lowest 32 atoms are held. The clean slab was relaxed in each semilocal method, also from one random shake, which found nothing lower by over 0.02 eV. No other reconstruction was tried, whatever the real face does.", "method": {"r²SCAN+rVV10": "Plane-wave PAW in the DFT code, with a cutoff of 450 eV (the middle of a smooth one), 3 × 3 k-points centred on Γ, Gaussian smearing of 0.15 eV extrapolated to zero, and a dipole correction. Sites and saddles were run without spin, unless a test of each found a lower magnetic state. Each site and saddle is converged to 0.03 eV/Å on DFT's own forces, and each saddle's DFT curvature along its path is negative or nearly zero, unless a doubt says otherwise. Forces had an SCF tolerance of 1e-6 eV an atom, which is looser than the default. Each energy had the default, and the program's search for lower electronic states.", "PBEsol": "Converged in the same way at its own lattice constant (-0.6%), with a cutoff of 420 eV. Its points began at r²SCAN+rVV10's, and it had no search of its own for other sites or paths.", "RPBE": "Converged in the same way at its own lattice constant (+3.3%), with a cutoff of 420 eV. Its points began at r²SCAN+rVV10's, and it had no search of its own for other sites or paths.", "search": "The learned potential PET-MAD-S v1.6.0, corrected to this case's 10 r²SCAN+rVV10 points, proposed the structures. From 6 unlike places it found 2 sites and traced 1 path between sites, and 4 exchanges with one surface atom, of which DFT followed the lowest if it came within about 0.6 eV of the hops. Every energy here is DFT's, but which sites a saddle joins, and the stability of each point in other directions, rest on that corrected potential. An exchange that DFT didn't follow can still end far below the adatom's lowest site.", "left_out": "The energies have no zero-point or thermal part, and no spin–orbit coupling. The cell is neutral, and the surface has no defects but those named."}, "known_errors": ["Against 87 measured barriers on flat faces, mostly of metals, r²SCAN+rVV10's median error is 26% (0.08 eV), more often too high than too low, which misses our mark of 20%. Between cases that share an adatom or a substrate and differ by over 0.1 eV, it has the right order in 169 of 186 pairs, with a mean error of 47% of the mean difference. The measurements have errors too, and those of different laboratories sometimes differ severalfold. On the 67 that all three have, the median errors are 25% in r²SCAN+rVV10, 26% in PBEsol and 19% in RPBE.", "Against 26 measured adsorption energies of metal atoms, nearly all on metals, r²SCAN+rVV10's median error is 26% (0.53 eV; always guessing the measured median gives 15%), and it binds too strongly in 21. That misses our mark of 10%.", "A harder search from other starts, begun on another potential, was made for 24 random cases of this sort. It changed none of 31 barriers by over 0.03 eV, and 2 more had a value in only one of the searches. Rearranged structures are only met by chance, and it met one over 0.1 eV below the usual search's lowest in 1 of those cases. In one its lowest site was 1.6 eV (20%) higher.", "In 15 random cases on flat metals, two more layers with a finer k-mesh and more vacuum changed barriers by a mean of 0.01 eV (2% of their mean size) and at most 0.03 eV, and adsorption energies by a mean of 0.04 eV (1% or less of their mean size) and at most 0.14 eV. In 1 case the larger cell gave no barrier. In one more the two cells' lowest sites were unlike structures, 2.8 eV apart.", "In 11 random cases on flat metals, a wider cell changed barriers by a mean of 0.01 eV (3% of their mean size) and at most 0.07 eV, and adsorption energies by a mean of 0.04 eV (1% of their mean size) and at most 0.11 eV. In one more the two cells' lowest sites were unlike structures, 1.1 eV apart."], "meanings": "An adsorption energy is from the clean slab and the free atom, and is negative where the atom binds. A barrier for hopping is the highest saddle on the lowest route that was found from the adatom's lowest site to a copy of it, less that site's energy. A structure counts as rearranged, and not as a site, if an atom of the slab has left its place, or if the adatom lies over 2 Å below where it would touch the slab from above (by covalent radii).", "energies_eV": {"barrier for hopping, in the easiest direction": {"r²SCAN+rVV10": 0.052, "PBEsol": 0.063, "RPBE": 0.029}, "adsorption energy": {"r²SCAN+rVV10": -2.402, "PBEsol": -2.602, "RPBE": -1.75}}, "agreement_between_methods": ["The barrier for hopping spans 0.034 eV among these 3 methods, or 71% of their mean size.", "The adsorption energy spans 0.852 eV among these 3 methods, or 38% of their mean size.", "They agree on the sign of each energy that more than one of them gives."], "rates_per_second": {"about": "At 25, 100, 250 and 400 °C, for crossing one copy of that saddle from the site that its barrier counts from, by transition-state theory with no tunnelling or recrossing. Every method takes r²SCAN+rVV10's prefactors, which treat the adatom alone, on a held slab, as a quantum harmonic oscillator. The prefactors haven't been checked against measurements, and an error of 0.1 eV in a barrier changes a rate 49-fold at 25 °C and 5.6-fold at 400 °C.", "hopping, in the easiest direction": {"prefactor": "1.3e12, 1.3e12, 1.3e12, 1.3e12 (from vibrations of 1.7, 1.8 and 3.4 THz at the site, and 2.3 and 3.5 THz across the saddle)", "note": "The barrier is under 3 kT from 25 °C in r²SCAN+rVV10, PBEsol and RPBE. The motion is then no longer by separate hops, and the rate is only a scale.", "r²SCAN+rVV10": "1.7e11, 2.6e11, 4.1e11, 5.3e11", "PBEsol": "1.1e11, 1.8e11, 3.2e11, 4.4e11", "RPBE": "4.2e11, 5.3e11, 6.8e11, 7.9e11", "fastest_over_slowest": "3.8, 2.9, 2.1, 1.8"}}, "routes_in_r²SCAN+rVV10": {"barrier for hopping, in the easiest direction": "Routes of this height span the whole plane. On the corrected potential one of them has 2 moves, of 1.7 and 1.7 Å, and advances by (1.4, 2.5) Å."}, "sites_and_saddles_in_r²SCAN+rVV10": {"lowest site": {"place": "an fcc hollow (above no atom of the second layer)", "nearest_neighbours_A": "3 Ag at 2.65", "height_over_the_clean_slab's_outermost_atom_A": 2.03, "most_displaced_atom_of_the_slab": "Ag, by 0.04 Å", "adatom's_Bader_charge_e": 0.33, "adatom's_Hirshfeld_moment_muB": 0.0, "change_in_the_work_function_eV": -0.17, "atoms_around_the_adatom_A": "Ga 0.00 0.00 0.00; Ag -1.47 -0.85 -2.03; Ag 0.00 1.70 -2.03; Ag 1.47 -0.85 -2.03; Ag 0.00 -3.32 -2.02; Ag -2.88 1.66 -2.02; Ag 2.88 1.66 -2.02"}, "saddle of the hop": {"energy_over_the_lowest_site_eV": 0.052, "place": "a bridge", "nearest_neighbours_A": "2 Ag at 2.59", "height_over_the_clean_slab's_outermost_atom_A": 2.07, "most_displaced_atom_of_the_slab": "Ag, by 0.08 Å", "adatom's_Bader_charge_e": 0.33, "adatom's_Hirshfeld_moment_muB": 0.0, "change_in_the_work_function_eV": -0.18, "adatom's_rough_share_of_the_motion_along_the_path": 0.98, "atoms_around_the_adatom_A": "Ga 0.00 0.00 0.00; Ag 1.51 0.08 -2.11; Ag -1.51 0.08 -2.11; Ag 0.00 -2.39 -2.02; Ag 0.00 2.54 -2.03; Ag 2.89 -2.42 -2.07; Ag -2.89 -2.42 -2.07"}, "other site 1": {"energy_over_the_lowest_site_eV": 0.021, "place": "an hcp hollow (above an atom of the second layer)", "nearest_neighbours_A": "1 Ag at 2.65, 2 Ag at 2.66", "height_over_the_clean_slab's_outermost_atom_A": 2.04, "most_displaced_atom_of_the_slab": "Ag, by 0.04 Å", "adatom's_Bader_charge_e": 0.33, "adatom's_Hirshfeld_moment_muB": 0.0, "change_in_the_work_function_eV": -0.17, "atoms_around_the_adatom_A": "Ga 0.00 0.00 0.00; Ag -1.47 0.85 -2.04; Ag 0.00 -1.70 -2.04; Ag 1.48 0.85 -2.04; Ag -2.87 -1.66 -2.03; Ag 0.00 3.32 -2.03; Ag 2.88 -1.66 -2.03"}}, "clean_surface": {"work_function_eV": {"r²SCAN+rVV10": 4.53, "PBEsol": 4.61, "RPBE": 4.25}, "top_layer's_d_band_centre_from_the_Fermi_level_eV": {"r²SCAN+rVV10": {"Ag": -4.45}}}, "free_atom": {"moment_muB": {"r²SCAN+rVV10": 1.0, "PBEsol": 1.0, "RPBE": 1.0}}, "run_times": ["r²SCAN+rVV10 relaxation of a bulk metal in the DFT code (1 atoms): 8 s on 8 vCPUs (AMD EPYC).", "r²SCAN+rVV10 relaxation of a clean slab (64 atoms): 305 s on 16 vCPUs (AMD EPYC).", "search for sites and paths on the learned potential PET-MAD-S v1.6.0 (65 atoms): 250 s on 8 vCPUs (AMD EPYC).", "r²SCAN+rVV10 single points that steer the search in the DFT code, 2 runs (65 atoms): 12 to 24 s each on one H100.", "search for sites and paths on the learned potential PET-MAD-S v1.6.0, corrected to the DFT points so far, 2 runs (65 atoms): 146 to 303 s each on 8 vCPUs (AMD EPYC, Intel Xeon).", "r²SCAN+rVV10 points that settle a minimum, and its search for lower states, in the DFT code, 2 runs (65 atoms): 33 to 34 s each on one H100.", "r²SCAN+rVV10 points that settle a saddle, and its search for lower states, in the DFT code (65 atoms): 43 s on one H100.", "r²SCAN+rVV10 single point of a clean slab, with the search for lower states, in the DFT code (64 atoms): 282 s on 16 vCPUs (AMD EPYC).", "r²SCAN+rVV10 states of a free atom in the DFT code (1 atoms): 423 s on 8 vCPUs (Intel Xeon).", "r²SCAN+rVV10 single points for the adatom's vibrations in the DFT code, 2 runs (65 atoms): 20 to 23 s each on one H100.", "PBEsol relaxation of a bulk metal in the DFT code (1 atoms): 8 s on 8 vCPUs (AMD EPYC).", "PBEsol relaxation of a clean slab, 2 runs (64 atoms): 17 to 150 s each on 16 vCPUs (AMD EPYC).", "PBEsol single point of a clean slab, with the search for lower states, in the DFT code (64 atoms): 175 s on 16 vCPUs (AMD EPYC).", "PBEsol states of a free atom in the DFT code (1 atoms): 41 s on 8 vCPUs (AMD EPYC).", "PBEsol points that settle a minimum, and its search for lower states, in the DFT code, 2 runs (65 atoms): 24 to 25 s each on one H100.", "PBEsol points that settle a saddle, and its search for lower states, in the DFT code (65 atoms): 28 s on one H100.", "RPBE relaxation of a bulk metal in the DFT code (1 atoms): 8 s on 8 vCPUs (AMD EPYC).", "RPBE relaxation of a clean slab, 2 runs (64 atoms): 17 to 169 s each on 16 vCPUs (AMD EPYC).", "RPBE single point of a clean slab, with the search for lower states, in the DFT code (64 atoms): 179 s on 16 vCPUs (AMD EPYC).", "RPBE states of a free atom in the DFT code (1 atoms): 42 s on 8 vCPUs (AMD EPYC).", "RPBE points that settle a minimum, and its search for lower states, in the DFT code, 2 runs (65 atoms): 25 to 30 s each on one H100.", "RPBE points that settle a saddle, and its search for lower states, in the DFT code (65 atoms): 29 s on one H100."]}